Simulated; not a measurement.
{"formula": "YPS4", "space_group": "I4_1/acd", "property": "electronic permittivity and Born charges", "method": {"name": "HSE06 perturbation theory, with the ions held, on the structure from r²SCAN", "program": "dft", "known_error": "In our tests of HSE06 on 19 crystals without moments, the electronic permittivity was typically 2% from the measured one, and at worst 35% too low."}, "notes": ["Those differ slightly, which adds to the error of any difference between the runs, and can by itself fail a check.", "The indices and the reflectance, at normal incidence, hold well below the gap and above the vibrations, and the polarisability is by Clausius and Mossotti's relation. A single permittivity is a mean over directions, and the single index and the reflectance follow from the mean electronic permittivity. The principal indices are listed lowest first, and the birefringence is their spread.", "Tensors have x along a and y in the plane of a and b, and a Born tensor is that of the atom at its site's listed position, with a row for each direction of the field. An element's sites are numbered in the structure's order.", "The structure's stability wasn't tested in HSE06.", "The remaining notes are on the crystal's structure and ground state.", "The gap in r²SCAN is typically 20 to 30% too narrow, by our tests."], "caution": "Some of these results are doubtful; see the notes after them.", "structure": {"origin_choice": 2, "cell": {"a": 10.74, "c": 19.095}, "sites": [["Y", "8a", 0, 0.25, 0.375], ["Y", "8b", 0, 0.25, 0.125], ["P", "16e", 0.0377, 0, 0.25], ["S", "32g", 0.0661, 0.0043, 0.8391], ["S", "32g", 0.0882, 0.1133, 0.0034]], "relaxed_in": "r²SCAN", "starting_structure": "a measured one from the Crystallography Open Database"}, "values": {"electronic_permittivity": 5.2, "refractive_index": 2.28, "principal_refractive_indices": [2.254, 2.254, 2.335], "birefringence": 0.081, "reflectance_below_the_gap": 0.152, "electronic_polarisability_Å3_per_formula_unit": 19.2, "electronic_permittivity_tensor": [[5.08, 0, 0], [0, 5.08, 0], [0, 0, 5.45]], "born_charges_e": [{"site": "Y1", "mean": 3.71, "tensor": [[3.71, -0.23, 0], [0.23, 3.71, 0], [0, 0, 3.7]]}, {"site": "Y2", "mean": 3.83, "tensor": [[3.63, -0.27, 0], [-0.27, 3.63, 0], [0, 0, 4.24]]}, {"site": "P", "mean": 2.6, "tensor": [[1.47, 0, 0], [0, 3.39, -0.17], [0, 0.11, 2.94]]}, {"site": "S1", "mean": -1.61, "tensor": [[-0.86, -0.08, -0.36], [-0.01, -2.34, -0.02], [-0.48, -0.06, -1.62]]}, {"site": "S2", "mean": -1.58, "tensor": [[-2.08, -0.17, 0.11], [-0.22, -0.82, 0.01], [0.08, -0.1, -1.83]]}]}, "ground_state": {"method": "r²SCAN", "program": "dft", "energy_above_hull_meV_per_atom": 0, "magnetic_order": "none"}, "notes_on_the_results": {"notes": ["The field's k-mesh was a little too coarse. So HSE06's response is corrected by two thirds of the change that r²SCAN shows from that mesh to a converged one, since HSE06's electronic permittivity changed by about that share in our tests. Uncorrected, the mean electronic permittivity is 5.16.", "The remaining notes are on the crystal's structure and ground state.", "Only estimates put some other structures of this formula higher, so one may still be lower. They rest on stored DFT results in the DFT code's r²SCAN+rVV10, shifted by a fit to the scale of the DFT code's r²SCAN. Only the shift depends on structures that a learned potential relaxed."]}, "run_times": {"this_property": ["HSE06 single point (48 atoms, 9 k-points): 1.8 min on 16 vCPUs (Intel Xeon).", "HSE06 DFPT permittivity and Born charges with their ground state (48 atoms, 9 k-points): 44 min on 32 vCPUs (Intel Xeon).", "r²SCAN DFPT permittivity and Born charges with their ground state (48 atoms, 9 k-points): 6.0 min on 16 vCPUs (Intel Xeon).", "r²SCAN DFPT permittivity and Born charges with their ground state (48 atoms, 16 k-points, further k-points of its own for the field's response): 47 s on 16 vCPUs (AMD EPYC).", "Together these used 26 vCPU-hours."]}}